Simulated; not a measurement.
{"formula": "Y6ZnSi2S14", "space_group": "P3", "property": "Bader charges", "method": {"name": "r²SCAN, with Bader's analysis of the density", "program": "our DFT code", "known_error": "In our tests on over 100 crystals, our DFT code's and VASP's mean charges of an element differed by 0.01 e in the median, and by about 0.3 e at most, in perchlorates, where our DFT code's match a calculation with all the electrons."}, "notes": ["Sites are numbered by element in the order of the structure's list, and are given only where an element's atoms differ by 0.05 e or more.", "A Bader charge is not an oxidation state: in a salt it's usually smaller, and in an alloy it also counts how the atoms share the space.", "Our own script averages the atoms' charges, and gives any maximum of the density on a bond between two like atoms of a non-metal or metalloid to those atoms.", "The remaining notes are on the crystal's structure and ground state.", "The gap in r²SCAN is typically 20 to 30% too narrow, by our tests."], "structure": {"cell": {"a": 9.836, "c": 5.692}, "sites": [["Y", "3d", 0.1312, 0.3576, 0], ["Y", "3d", 0.3572, 0.2266, 0.5037], ["Zn", "1a", 0, 0, 0.2734], ["Si", "1b", "1/3", "2/3", 0.4114], ["Si", "1c", "2/3", "1/3", 0.9192], ["S", "1b", "1/3", "2/3", 0.7804], ["S", "1c", "2/3", "1/3", 0.2875], ["S", "3d", 0.092, 0.2501, 0.5287], ["S", "3d", 0.1059, 0.5828, 0.2637], ["S", "3d", 0.2481, 0.1545, 0.0473], ["S", "3d", 0.5231, 0.1061, 0.7703]], "relaxed_in": "r²SCAN", "starting_structure": "a calculated one from the Materials Project"}, "values": {"mean_charges_e": {"Y": 2.06, "Zn": 0.98, "Si": 2.72, "S": -1.34}, "charges_of_unlike_sites_e": {"S1": -1.41, "S2": -1.41, "S3": -1.29, "S4": -1.37, "S5": -1.27, "S6": -1.38}, "mean_basin_volumes_Å3": {"Y": 14.5, "Zn": 10.8, "Si": 5.3, "S": 26.3}}, "ground_state": {"method": "r²SCAN", "program": "our DFT code", "energy_above_hull_meV_per_atom": 8, "magnetic_order": "none"}, "run_times": {"this_property": ["Our DFT code, r²SCAN single point with Bader charges (23 atoms, 112 k-points): 19 s on 16 vCPUs (AMD EPYC)."]}}